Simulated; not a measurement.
{"formula": "C10H6N2O4", "space_group": "P-1", "property": "orbital make-up of the electronic states", "method": {"name": "r²SCAN+rVV10, with Löwdin's projections of the states", "program": "our DFT code", "known_error": "In our tests on 61 crystals, our DFT code and VASP agreed within 0.05 eV on a centre and 1 point on a share nine times in ten, but another choice of orbitals often changes a share by 10 to 60% of itself, and typically moves a centre by 0.1 eV, or by 0.3 for an early metal's d and 0.7 for a metal's p."}, "notes": ["Our DFT code projects the states on free atoms' orbitals, made orthogonal by Löwdin's method, and our own script averages over energy, so counts and shares are approximate.", "A shell's centre is the mean energy of the middle 80% of its filled states, over all its element's atoms, and its marks are the means around their 10% and 90% points. Its count includes its share of the bonds, so a formally empty shell has one too.", "What a shell has below the lowest energy that is counted, as in the 2s bands of N, O and F, is left out, so its count can be short.", "Energies are from the valence-band top, and states are counted down to −12 eV. A shell may have gaps between its marks, so its centre is a mean and needn't be a level. Weight in a distant band can pull a mark far out, and the centre too.", "The shares of the highest filled and the lowest empty state are means over any states that are degenerate with them. Those within 0.3 eV can differ, since a flatter band nearby can outweigh that state.", "The rest of the states lies in shells that aren't named, such as most elements' outer s, or in no orbital, as between the atoms.", "The remaining notes are on the crystal's structure and ground state.", "In a crystal of molecules, the gap in r²SCAN+rVV10 was typically 35 to 45% narrower than by G₀W₀ in our tests."], "caution": "The crystal's structure or ground state is in some doubt; see the notes after the results.", "structure": {"cell": {"a": 7.494, "b": 7.036, "c": 9.085, "alpha": 111.64, "beta": 104.01, "gamma": 91.12}, "sites": [["C", "2i", 0.0243, 0.192, 0.2433], ["C", "2i", 0.0602, 0.3358, 0.177], ["C", "2i", 0.0997, 0.2274, 0.4065], ["C", "2i", 0.1722, 0.5161, 0.2766], ["C", "2i", 0.2165, 0.4107, 0.5133], ["C", "2i", 0.2526, 0.5579, 0.4452], ["C", "2i", 0.3006, 0.468, 0.6851], ["C", "2i", 0.3696, 0.7424, 0.5438], ["C", "2i", 0.417, 0.6471, 0.7798], ["C", "2i", 0.4511, 0.7816, 0.7063], ["H", "2i", 0.0009, 0.6967, 0.952], ["H", "2i", 0.0692, 0.1127, 0.4519], ["H", "2i", 0.0653, 0.95, 0.8345], ["H", "2i", 0.2041, 0.6288, 0.2285], ["H", "2i", 0.3965, 0.8512, 0.4907], ["H", "2i", 0.4818, 0.6819, 0.908], ["O", "2i", 0.2071, 0.159, 0.6979], ["O", "2i", 0.293, 0.4278, 0.9242], ["O", "2i", 0.3349, 0.0112, 0.0551], ["O", "2i", 0.4021, 0.9061, 0.2556], ["N", "2i", 0.2648, 0.3424, 0.7747], ["N", "2i", 0.4203, 0.0322, 0.1943]], "relaxed_in": "r²SCAN+rVV10", "starting_structure": "a measured one from the Crystallography Open Database"}, "values": {"filled_shells": {"C 2p": {"electrons_per_atom": 2.7, "centre_eV": -4.6, "lower_mark_eV": -9.0, "upper_mark_eV": -1.0}, "H 1s": {"electrons_per_atom": 0.7, "centre_eV": -5.5, "lower_mark_eV": -9.2, "upper_mark_eV": -3.0}, "O 2p": {"electrons_per_atom": 4.3, "centre_eV": -3.49, "lower_mark_eV": -8.3, "upper_mark_eV": -1.2}, "N 2p": {"electrons_per_atom": 1.8, "centre_eV": -7.83, "lower_mark_eV": -8.5, "upper_mark_eV": -6.4}}, "shares_within_0.3_eV_of_the_valence_band_top_percent": {"C 2p": 91, "O 2p": 8, "N 2p": 1, "the rest": 1}, "shares_within_0.3_eV_of_the_conduction_band_bottom_percent": {"C 2p": 42, "O 2p": 35, "N 2p": 20, "the rest": 2}, "shares_of_the_highest_filled_state_percent": {"C 2p": 93, "O 2p": 6, "N 2p": 1, "the rest": 1}, "shares_of_the_lowest_empty_state_percent": {"C 2p": 50, "O 2p": 29, "N 2p": 17, "the rest": 3}}, "ground_state": {"method": "r²SCAN+rVV10", "program": "our DFT code", "energy_above_hull_meV_per_atom": 511, "magnetic_order": "none"}, "notes_on_the_results": {"notes": ["The remaining notes are on the crystal's structure and ground state.", "The crystal's relaxation moved far from the starting structure.", "Its volume ends 10% smaller and its cell's b ends 9% shorter than in the measured structure from which it began. The calculation leaves out thermal and zero-point expansion."]}, "run_times": {"this_property": ["Our DFT code, r²SCAN+rVV10 single point with density of states (44 atoms, 48 k-points, 504-point k-mesh for the density of states): 57 s on 16 vCPUs (AMD EPYC)."]}}